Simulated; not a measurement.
{"formula": "Hf4SnTe5", "space_group": "C2/m", "property": "optical response and colour of a metal", "method": {"name": "r²SCAN+rVV10", "program": "dft", "known_error": "In our tests on 21 metals, its reflectance near 633 nm missed the measured one by 4 percentage points in the median, but by 19 to 28 in copper, TiN and AuAl₂, and in an earlier test by 38 in VN."}, "notes": ["The spectrum is that of independent particles, without local fields or spin–orbit coupling. The free electrons' damping isn't calculated, but taken as 0.1 eV. The transitions between bands are smeared by 0.1 eV, and their lifetimes, which would smooth peaks and dips, are left out.", "A reflectance is a flat surface's at normal incidence, and the colour is that of its mirror reflection in daylight. They and ε are means over polarisations. The film is free-standing and has that mean ε, and the sunlight is AM1.5G. The sphere is far smaller than the wavelength, and a value for a range is a mean over photon energy.", "The lowest plasmon is taken as the first energy at which ε₁ rises through zero with an ε₂ under 2, or under 5 if that zero is sharp. The strongest peak of energy loss can lie far higher. Over 8 eV ε₁ often grazes zero, so the plasmon can be many eV wide, and another zero could have counted. Its energy hasn't been tested against measurement."], "values": {"unscreened_plasma_energy_of_free_electrons_eV": 3.21, "least_unscreened_plasma_energy_over_polarisations_eV": 1.98, "polarisation_of_plasmon_and_onset": "in the direction in which the crystal conducts best", "lowest_plasmon_eV": 17.58, "interband_onset_eV": null, "reflectance_percent": {"450 nm": 37, "550 nm": 39, "633 nm": 40, "650 nm": 40}, "permittivity_at_633_nm": {"ε1": 5.1, "ε2": 13}, "interband_ε2": {"0.5 eV": 12, "0.75 eV": 9.4, "1 eV": 11, "1.25 eV": 16, "1.5 eV": 14, "2 eV": 12, "3 eV": 9.3, "5 eV": 9.1}, "colour_CIELAB": {"L*": 69, "a*": 1, "b*": 2, "C*": 2}, "sunlight_absorbed_by_an_opaque_piece_percent": 57, "daylight_through_a_10_nm_film_percent": 38, "width_of_hyperbolic_range_eV": 0.18, "absorption_of_a_small_sphere_in_water_um2_per_um3": {"400 to 700 nm": 16, "700 to 1350 nm": 7.0}, "mean_interband_ε2_from_800_to_2500_nm": 12}, "structure": {"cell": {"a": 17.508, "b": 3.993, "c": 8.198, "beta": 101.69}, "sites": [["Hf", "4i", 0.1663, 0, 0.0773], ["Hf", "4i", 0.5036, 0, 0.2439], ["Sn", "2a", 0, 0, 0], ["Te", "2c", 0, 0, 0.5], ["Te", "4i", 0.3325, 0, 0.1836], ["Te", "4i", 0.3314, 0, 0.6673]], "relaxed_in": "r²SCAN+rVV10", "starting_structure": "a guess, made by putting other elements into a known structure and scaling its cell"}, "ground_state": {"method": "r²SCAN+rVV10", "program": "dft", "energy_above_hull_meV_per_atom": 113, "magnetic_order": "none"}, "notes_on_the_results": {"notes": ["The free electrons' plasma energy is 3.21 eV (3.9 along a, 3.5 along b and 2.0 perpendicular to the ab plane). The plasmon is given for light polarised in the direction in which the crystal conducts best. That polarisation's ε₁ first rises through zero at 0.99 eV, but with an ε₂ of 11 that is too damped to count as a plasmon. The lowest zero that is sharp, or has little loss, is the plasmon at 17.58 eV.", "Up to 8 eV, the mean ε₂ of the transitions between bands has local peaks of 16 at 1.3 eV and 11 at 4.2 eV. For light polarised in the direction in which the crystal conducts best, the ε₂ of the transitions between bands is already over 1 at 0.3 eV, the lowest energy that is looked at, so no onset is given. A clear window, in which it stays under 1 just above the plasmon, is looked for only where the plasmon lies under 5 eV.", "At 633 nm, by axis, ε is 4.6 + 17i along b, 4.7 + 11i at 11° from a and 6.1 + 9.1i at 23° from c. Depending on the polarisation, the reflectance runs from 34 to 48%, a contrast of 13 points by the unrounded values.", "The absorption of a small sphere of it in water has no strong, clear peak between 0.5 and 5 eV, but rises to 48 μm² per μm³ by 5 eV. The sphere's plasmon needs ε₁ near −3.5 and a small ε₂.", "From 0.57 eV to 0.75 eV the crystal is hyperbolic: ε₁ is negative for one polarisation and positive for another, and in both larger in size than ε₂. The loss matters least at 0.64 eV, where ε is −27 + 15i at 3° from a and 15 + 12i nearly perpendicular to the ab plane. Its lower end is set by the positive ε₁, and just beyond it ε is 11 + 11i nearly perpendicular to the ab plane. Its upper end is set by the positive ε₁, and just beyond it ε is 15 + 15i perpendicular to the ab plane."]}, "run_times": {"this_property": ["r²SCAN+rVV10 single point with independent-particle optics (10 atoms, 240 k-points, 120-point k-mesh for the optics, 197 bands, k·p interpolation between the k-points): 50 s on 16 vCPUs (AMD EPYC)."]}}